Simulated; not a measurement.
{"formula": "Ba6SbB3S12", "space_group": "P2_1/c", "property": "relaxed structure and ground state", "method": {"name": "vdW-DF2", "program": "VASP 6.6.1", "in_general": "The crystal is relaxed with density functional theory in VASP, a plane-wave PAW code, using vdW-DF2, a nonlocal van der Waals functional, with spin. DFT starts from a learned potential's guess (PET-MAD or PET-OMat) where that lies near the starting structure, and from the starting structure too where the guess goes far. A few collinear magnetic orders are tried wherever a moment survives, and the relaxation keeps the starting symmetry unless such an order lowers it. All this is at 0 K, for perfectly ordered crystals, without zero-point energy, spin–orbit coupling or a Hubbard U. VASP gives the energies, forces and stresses, and our own optimiser moves the atoms and the cell, with the stress corrected for the finite cutoff."}, "values": {"volume_Å3_per_atom": 27.9, "density_g_per_cm3": 3.69, "formation_energy_eV_per_atom": -1.604, "band_gap_eV": 2.61, "least_direct_gap_eV": 2.64, "magnetic_order": "none"}, "structure": {"cell": {"a": 13.295, "b": 21.63, "c": 8.736, "beta": 102.2}, "sites": [["Ba", "4e", 0.0125, 0.1562, 0.3646], ["Ba", "4e", 0.1083, 0.6328, 0.6604], ["Ba", "4e", 0.2619, 0.0808, 0.0551], ["Ba", "4e", 0.2658, 0.0099, 0.5509], ["Ba", "4e", 0.3685, 0.6383, 0.4041], ["Ba", "4e", 0.4913, 0.6646, 0.962], ["Sb", "4e", 0.2573, 0.2456, 0.2322], ["B", "4e", 0.0558, 0.0068, 0.7667], ["B", "4e", 0.2436, 0.7216, 0.0227], ["B", "4e", 0.4732, 0.5289, 0.7332], ["S", "4e", 0.0779, 0.0161, 0.2414], ["S", "4e", 0.0917, 0.0845, 0.7072], ["S", "4e", 0.1017, 0.2054, 0.0358], ["S", "4e", 0.1534, 0.7304, 0.3883], ["S", "4e", 0.1604, 0.5476, 0.3451], ["S", "4e", 0.2219, 0.6378, 0.0277], ["S", "4e", 0.262, 0.1491, 0.4063], ["S", "4e", 0.3409, 0.5548, 0.7308], ["S", "4e", 0.3598, 0.7458, 0.6501], ["S", "4e", 0.4001, 0.2064, 0.1093], ["S", "4e", 0.4337, 0.4154, 0.3158], ["S", "4e", 0.4906, 0.5505, 0.2059]], "relaxed_in": "vdW-DF2", "starting_structure": "a measured one from the Crystallography Open Database", "before_relaxation": {"space_group": "P2_1/c", "cell": {"a": 12.925, "b": 21.139, "c": 8.419, "beta": 101.74}, "sites": [["Ba", "4e", 0.0126, 0.159, 0.3737], ["Ba", "4e", 0.1091, 0.6313, 0.6559], ["Ba", "4e", 0.2638, 0.0829, 0.0563], ["Ba", "4e", 0.2687, 0.0124, 0.5466], ["Ba", "4e", 0.3694, 0.6373, 0.403], ["Ba", "4e", 0.4865, 0.667, 0.9672], ["Sb", "4e", 0.2602, 0.2471, 0.2368], ["B", "4e", 0.0562, 0.0051, 0.7679], ["B", "4e", 0.2359, 0.7206, 0.0245], ["B", "4e", 0.4715, 0.5309, 0.734], ["S", "4e", 0.0785, 0.0196, 0.2357], ["S", "4e", 0.0914, 0.0843, 0.7092], ["S", "4e", 0.1116, 0.2049, 0.0375], ["S", "4e", 0.1332, 0.7378, 0.3924], ["S", "4e", 0.1647, 0.5492, 0.3426], ["S", "4e", 0.2311, 0.6351, 0.0287], ["S", "4e", 0.2633, 0.1532, 0.4149], ["S", "4e", 0.3364, 0.5559, 0.7263], ["S", "4e", 0.3461, 0.7396, 0.6566], ["S", "4e", 0.4083, 0.2063, 0.1268], ["S", "4e", 0.4335, 0.4127, 0.3144], ["S", "4e", 0.4939, 0.5497, 0.2012]]}}, "measured": ["The calculation began from the structure of COD 4342932 (Li et al., Inorganic Chemistry, 2015, doi:10.1021/acs.inorgchem.5b00189)."], "notes_on_the_results": {"notes": ["Relaxed Ba₆SbB₃S₁₂: space group P2_1/c, 88 atoms in the primitive cell, 27.90 Å³ per atom, 3.69 g/cm³", "Neighbours: Ba1 and Ba2 have 8 S at 3.20 to 3.55 Å [1 more S at 4.16 to 4.19 Å]. Ba3 and Ba6 have 9 S at 3.26 to 3.83 Å. Ba4 has 8 S at 3.25 to 3.46 Å. Ba5 has 9 S at 3.18 to 3.46 Å. Sb has 3 S (1 at 2.52, 1 at 2.55 and 1 at 2.58 Å) [SbS₃ trigonal pyramid]. B1, B2 and B3 have 3 S at 1.82 to 1.85 Å. S1, S2, S4, S9, S11 and S12 have 1 B at 1.82 to 1.85 Å and 4 Ba at 3.18 to 3.57 Å. S3 and S7 have 1 Sb at 2.55 to 2.58 Å and 4 Ba at 3.26 to 3.50 Å. S5, S6 and S8 have 1 B at 1.84 Å and 5 Ba at 3.25 to 3.79 Å. S10 has 1 Sb at 2.52 Å and 4 Ba (2 at 3.26, 1 at 3.44 and 1 at 3.83 Å). The shortest Ba–B distance is 3.53 Å and Ba–Sb 3.89 Å.", "Formation energy: −1.604 eV per atom, from bcc Ba (space group Im-3m), rhombohedral Sb (space group R-3m), α-rhombohedral B (space group R-3m) and orthorhombic S₈ (space group Fddd).", "Magnetism: no moments survive from a start with parallel spins.", "Band gap (vdW-DF2): 2.61 eV, indirect, from a point near k = (0.33, 0, −0.17) to a point near k = (0.17, 0, 0.38). At their nearest, the two edges' k-points lie 0.26 Å⁻¹ apart. The least direct gap is 2.64 eV, at a point near k = (0.33, 0, 0.38). Here k is in the reciprocal axes of the conventional cell."]}, "run_times": {"this_calculation": ["The learned potential PET-MAD, first guess at the structure, which DFT may not use (88 atoms): 20 s on 4 vCPUs (AMD EPYC).", "VASP, vdW-DF2 single point, 2 runs (88 atoms): 31 min (4 k-points, spin-polarised, light settings) and 49 min (12 k-points) on 32 vCPUs (Intel Xeon).", "The learned potential PET-OMat, finite-difference Hessian to precondition DFT's relaxation (88 atoms): 49 s on 4 vCPUs (AMD EPYC).", "VASP, vdW-DF2 relaxation (88 atoms, 4 k-points, 7 steps): 2.1 h on 32 vCPUs (Intel Xeon).", "VASP, vdW-DF2 single point with band energies (88 atoms, 6 k-points, bands at 102 k-points): 9.0 h on 32 vCPUs (Intel Xeon).", "Together these used 401 vCPU-hours."]}}